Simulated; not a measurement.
{"formula": "Ag2TiF7", "space_group": "C2/c", "property": "relaxed structure and formation energy", "method": {"name": "r²SCAN", "program": "dft", "known_error": "On oxides and halides in our tests, it missed measured formation enthalpies by 0.07 eV per atom and volumes by 1% on average. Its competing phases and elements may have used one too. Put on one zero, their energies agreed within 0.13 meV per atom in nine of ten, but about one magnetic run in fifty ended in another state."}, "notes": ["The hull is built from a list of measured and predicted phases of these elements, in the same method. Most of those were relaxed by a learned potential and then loosely by DFT, which in a few left the potential's cell as it was.", "In our tests the cohesive energies of 22 transition metals missed by 0.4 eV per atom on average, and a compound carries its elements' errors in proportion.", "A label such as F1 counts that element's sites, in the structure's order.", "The formation energy is relative to fcc Ag, ω-Ti (lower in r²SCAN than its usual form) and F₂ molecules.", "Our list of phases has no other structure of this formula, so none was compared.", "r²SCAN can choose the wrong magnetic order, or give one to a crystal that really has none."], "caution": "Some of these results are doubtful; see the notes after them.", "structure": {"cell": {"a": 11.533, "b": 6.445, "c": 9.754, "beta": 134.93}, "sites": [["Ag", "8f", 0.1551, 0.1816, 0.2146], ["Ti", "4e", 0, 0.6255, 0.25], ["F", "4e", 0, 0.2785, 0.25], ["F", "8f", 0.1224, 0.4496, 1.0074], ["F", "8f", 0.0481, 0.1473, 0.672], ["F", "8f", 0.2034, 0.467, 0.8342]], "relaxed_in": "r²SCAN", "before_relaxation": {"source": "a calculated one from the Alexandria database", "space_group": "C2/c", "cell": {"a": 11.6, "b": 6.758, "c": 10.169, "beta": 122.21}, "sites": [["Ag", "8f", 0.1627, 0.2424, 0.2288], ["Ti", "4e", 0, 0.7021, 0.25], ["F", "4e", 0, 0.3582, 0.25], ["F", "8f", 0.0889, 0.3376, 0.9614], ["F", "8f", 0.1031, 0.0792, 0.7465], ["F", "8f", 0.1705, 0.419, 0.7674]]}}, "values": {"formation_energy_eV_per_atom": -2.445, "energy_above_hull_meV_per_atom": 33, "cohesive_energy_eV_per_atom": 4.1, "band_gap_eV": 0.5, "gap_is_direct": false, "least_direct_gap_eV": 0.56, "density_g_per_cm3": 5.13, "volume_Å3_per_atom": 12.83, "magnetic_order": "antiferromagnetic", "kind_of_order_is_decided_in_this_method": false, "net_moment_μB_per_formula_unit": 0.0, "dimensions_of_bonding": 3, "is_polar": false, "nearest_neighbours_Å": {"Ti–F": 1.88, "Ag–F": 2.14}, "neighbours": {"Ag": "7 F at 2.14 to 2.70 Å [1 more F at 2.97 Å]", "Ti": "7 F (6 at 1.88 to 1.95 and 1 at 2.24 Å)", "F1": "2 Ag at 2.14 Å and 1 Ti at 2.24 Å", "F2": "1 Ti at 1.88 Å and 2 Ag at 2.48 and 2.52 Å", "F3": "1 Ti at 1.90 Å and 2 Ag at 2.34 and 2.70 Å", "F4": "1 Ti at 1.95 Å and 2 Ag at 2.21 and 2.43 Å"}, "shortest_distances_of_other_pairs_Å": {"Ag–Ti": 3.52, "Ag–Ag": 3.68}, "lowest_mixture_of_other_formulas": [{"formula": "Ag2TiF6", "space_group": "P-31m", "share_of_atoms": 0.45, "formation_energy_eV_per_atom": -2.602, "structure_is_by_analogy": true}, {"formula": "AgTiF6", "space_group": "P-1", "share_of_atoms": 0.4, "formation_energy_eV_per_atom": -2.768, "structure_is_from": "the Materials Project"}, {"formula": "AgF2", "space_group": "Pbca", "share_of_atoms": 0.15, "formation_energy_eV_per_atom": -1.328, "structure_is_from": "the Materials Project"}], "energy_above_that_mixture_meV_per_atom": 33}, "notes_on_the_results": {"notes": ["DFT reaches this structure both by itself and after a learned potential has taken the relaxation's first steps. No distortion of lower symmetry was looked for, except any that an order of spins or orbitals brings, so the crystal may be unstable against one.", "The crystal's relaxation moved far from the starting structure.", "Through its 7 F, Ag shares edges with 3 Ag and 2 Ti, and corners with 1 Ag and 3 Ti. Through its 7 F, Ti shares edges with 4 Ag, and corners with 6 Ag.", "The magnetic order is undecided, since the lowest states are too close to rank with confidence.", "The gap depends on the order: in r²SCAN and on the same k-points, another state, with a net moment of 1.0 μB per formula unit, has a gap that is 0.11 eV narrower.", "The band gap is indirect, from the zone-boundary point k = (1, 0, −0.5) to Γ. The least direct gap lies at the zone-boundary point k = (1, 0, −0.5). Here k is in the reciprocal axes of the conventional cell.", "Without a U, the gap in r²SCAN of a compound with moments on an open d shell can be several times too narrow."]}, "run_times": {"relaxation_and_ground_state": ["The learned potential PET-MAD, first guess at the structure, which DFT may not use (20 atoms): 13 s on 4 vCPUs (Intel Xeon).", "r²SCAN single point, 3 runs (20 atoms): from 11 s (72 k-points, light settings) to 29 s (36 k-points, spin-polarised) on 4 vCPUs (AMD EPYC), summing to 68 s.", "r²SCAN single point, 19 runs (spin-polarised): from 8 s (20 atoms, 72 k-points, light settings) to 72 s (40 atoms, 54 k-points, light settings) on 16 vCPUs, summing to 7.3 min.", "r²SCAN relaxation, 7 runs (20 atoms, spin-polarised): from 14 s (36 k-points, 5 steps) to 43 s (180 k-points, 2 steps) on 16 vCPUs (AMD EPYC), summing to 3.2 min.", "r²SCAN single point, 7 runs (spin-polarised, light settings): from 21 s (20 atoms, 72 k-points) to 81 s (40 atoms, 48 k-points) on 16 vCPUs (AMD EPYC), summing to 5.3 min.", "r²SCAN single point with band energies, 3 runs (20 atoms, 180 k-points, spin-polarised): from 32 s (bands at 15 k-points) to 67 s (bands at 159 k-points) on 16 vCPUs (AMD EPYC), summing to 2.5 min.", "Together these used 5.0 vCPU-hours."]}}